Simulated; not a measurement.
{"formula": "GaAsO4", "space_group": "P3_121", "property": "Pockels effect", "method": {"name": "r²SCAN perturbation theory for χ⁽²⁾, the Raman tensors, the Born charges and the vibrations at Γ, in a clamped cell at 0 K and at low optical frequency", "program": "The DFT code, with our own scripts for combining those by Veithen, Gonze and Ghosez's formula", "known_error": "In our tests on ten bulk crystals with gaps over 1.5 eV in r²SCAN, a main entry was typically 16% from the measured one and 0.6 to 1.3 times it, but three or four times off against films of AlN and GaN, and other entries were rougher."}, "notes": ["r is in Voigt's notation, with x along a and z along c. Symmetry gives the entries that aren't listed, and all change sign in the inverted crystal.", "Each largest value is over all polarisations of the light and directions of the field. The field's sense, which isn't given, is the one that makes r positive, and its parts' signs follow that.", "A field E changes the refractive index n by −n³rE/2.", "The remaining notes are on the crystal's structure and ground state.", "The gap in r²SCAN is typically 20 to 30% too narrow, by our tests."], "structure": {"cell": {"a": 4.999, "c": 11.439}, "sites": [["Ga", "3a", 0.451, 0, "1/3"], ["As", "3b", 0.4491, 0, "5/6"], ["O", "6c", 0.0801, 0.6825, 0.2836], ["O", "6c", 0.1014, 0.7044, 0.7949]], "relaxed_in": "r²SCAN", "starting_structure": "a measured one from the Crystallography Open Database"}, "values": {"largest_r_pm_per_V": 1.02, "largest_n3r_pm_per_V": 5.01, "largest_n3r_over_the_permittivity_along_the_field_pm_per_V": 0.83, "of_the_largest_r": {"light_polarised": "along a", "field": "along a", "electrons_part_pm_per_V": 0.76, "ions_part_pm_per_V": 0.26, "clamped_permittivity_along_the_field": 6.02, "vibrations_that_give_most": [{"frequency_cm-1": 213, "part_pm_per_V": 0.24, "kinetic_energy": "66% on Ga and 28% on O"}, {"frequency_cm-1": 492, "part_pm_per_V": -0.16, "kinetic_energy": "67% on O, 17% on As and 16% on Ga"}, {"frequency_cm-1": 848, "part_pm_per_V": -0.16, "kinetic_energy": "86% on O and 13% on As"}]}, "r_pm_per_V": {"r11": -1.02, "r41": -0.02}, "electrons_parts_pm_per_V": {"r11": -0.76, "r41": 0.0}, "ions_parts_pm_per_V": {"r11": -0.26, "r41": -0.02}, "refractive_indices_for_light_polarised": {"across c": 1.698, "along c": 1.726}}, "ground_state": {"method": "r²SCAN", "program": "dft", "energy_above_hull_meV_per_atom": 0, "magnetic_order": "none"}, "notes_on_the_results": {"notes": ["The electrons' response keeps r²SCAN's own gap, which is about 4.1 eV on its k-mesh, though a mesh can miss the band edges. The cell is clamped, as above its acoustic resonances, so the part that a piezoelectric strain adds is left out.", "The product n³r is largest for about the same light and field as r.", "The ratio of n³r to the clamped permittivity along the field is largest for about the same light and field as r."]}, "run_times": {"this_property": ["r²SCAN DFPT Raman tensors and χ⁽²⁾ with their ground state (18 atoms, 32 k-points, 50-point k-mesh for the density and further k-points of its own for the field's response): 63 s on 16 vCPUs (AMD EPYC).", "r²SCAN DFPT Γ-point phonons, permittivity and Born charges with their ground state (18 atoms, 50 k-points, further k-points of its own for the field's response): 1.8 min on 4 vCPUs (Intel Xeon 6975P-C).", "Together these used 24 vCPU-minutes."]}}